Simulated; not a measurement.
{"formula": "Sr7GeN6", "space_group": "Pbcn", "property": "point defect", "of": {"defect": "O on N's site", "site": ["N", "8d", 0.1661, 0.0945, 0.9975]}, "method": {"name": "HSE06 supercell at one k-point, with the atoms held where r²SCAN left them after a search in PBEsol, and corrected for its size", "program": "VASP 6.6.1, with our DFT code for the band gap and the permittivities, and pydefect 0.10.1 for the correction"}, "notes": ["Charges from +1 to −1 were calculated, in a supercell of 112 atoms whose images lie 13.1 Å apart. There, at one mean-value k-point, away from Γ, VASP relaxed twelve defect structures with PBEsol, and then, with r²SCAN, the best at each charge that the defect held. A relaxation stops, often at its first step in the second functional, once it is predicted to gain under 4 meV more in the first or 8 meV in the second, and that gain is counted. One that runs out of steps may have up to 50 meV left. The size correction (after Kumagai and Oba) uses a static permittivity of 17 to 20 by axis. Of three sites it is on the one that is lowest at a charge of +1, by 0.59 and 0.62 eV in PBEsol. Its other charges were started only there, and on another site its levels may differ.", "Only the nearest neighbours are listed, so longer bonds may be left out.", "A shallow level's depth isn't the hybrid's own, since the model takes its mass and permittivity from the study in r²SCAN.", "The remaining notes are on the crystal's structure and ground state.", "The gap in r²SCAN is typically 20 to 30% too narrow, by our tests."], "caution": "Some of these results are doubtful; see the notes after them.", "values": {"host_band_gap_eV": 2.15, "stable_charges": [1, 0], "transition_levels": [{"charges": "+1/0", "above_valence_band_eV": 2.14, "below_conduction_band_eV": 0.01, "kind": "shallow donor"}]}, "structure": {"cell": {"a": 11.555, "b": 6.565, "c": 13.832}, "sites": [["Sr", "4c", 0, 0.0624, 0.25], ["Sr", "8d", 0.0383, 0.2367, 0.5211], ["Sr", "8d", 0.205, 0.3914, 0.1228], ["Sr", "8d", 0.2253, 0.3555, 0.8741], ["Ge", "4c", 0, 0.5725, 0.25], ["N", "8d", 0.0448, 0.4043, 0.3559], ["N", "8d", 0.1264, 0.2572, 0.7091], ["N", "8d", 0.1661, 0.0945, 0.9975]], "relaxed_in": "r²SCAN", "starting_structure": "a measured one from the Crystallography Open Database"}, "ground_state": {"method": "r²SCAN", "program": "our DFT code", "energy_above_hull_meV_per_atom": 0, "magnetic_order": "none"}, "notes_on_the_results": {"notes": ["VASP then ran HSE06 on two of the defect's structures and on the perfect cell, with the atoms held. Those are the states that were stable in r²SCAN or might become so, and the hybrid hasn't tested any other charge. The valence-band top is the perfect cell's highest level, moved by r²SCAN's step from its k-point to the true top, and the gap of 2.2 eV is HSE06's by our DFT code.", "As the Fermi level rises through the gap, the defect's charge goes from +1 to 0. (+1/0) is shallow: no deeper state of its electron was found, and a hydrogen-like model with a calculated band mass of 0.31 free-electron masses binds it by roughly 0.012 eV. No negative state was found to be stable in the gap.", "Counting from the valence-band top, the study from r²SCAN's energies, in the same gap, has (+1/0) shallow, about 0.012 eV from the conduction-band bottom by a hydrogen-like model.", "At a charge of +1, it has 6 Sr at 2.51 to 2.71 Å, where N had 6 Sr at 2.51 to 2.65 Å.", "In HSE06 some of the charge is in a band at a charge of 0, so that state is left out.", "At a charge of −1 the extra electrons spread widely from each of the search's usual starting structures that settled in PBEsol, whose conduction band lies too low. So four distorted starting structures were relaxed again at a k-point where that band lies 0.57 eV higher. None gave a settled structure with those electrons localised in the gap. A DX centre isn't ruled out.", "These further numbers aren't settled. A state at a charge of 0 isn't counted, since some of the charge is in a band. If it is counted, then by HSE06's own states, at +1 and 0, (+1/0) lies 0.25 eV inside the conduction band. The energy of so spread an electron depends on the cell. At its one k-point, the perfect crystal's lowest empty level lies 0.43 eV above the conduction-band bottom, and the electron gains up to 0.06 eV by exchange with itself."], "on_the_method": {"known_error": "Twenty donors' levels were 0.13 eV from measured ones on average, but the eight deeper than 0.1 eV were 0.3 off and the worst 1.2."}}, "run_times": {"this_property": ["Our DFT code, r²SCAN single point (56 atoms, 8 k-points): 30 s on 4 vCPUs (AMD EPYC).", "Our DFT code, HSE06 single point with band energies (56 atoms, 6 k-points, bands at 1 k-point): 3.9 min on 32 vCPUs (AMD EPYC).", "Our DFT code, r²SCAN single point with band energies (56 atoms, 45 k-points, bands at 4 k-points): 21 s on 16 vCPUs (AMD EPYC).", "Our DFT code, r²SCAN DFPT Γ-point phonons, permittivity and Born charges with their ground state (56 atoms, 16 k-points, further k-points of its own for the field's response): 6.5 min on 16 vCPUs (AMD EPYC).", "pydefect, finite-size charge corrections, 12 runs: 2 to 3 s each on 4 vCPUs (AMD EPYC), summing to 27 s.", "Its runs, timed or not, include those on the perfect crystal, and the semilocal search for the defect's structures."]}}